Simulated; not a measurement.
{"fragment": "H2", "formula": "H2", "covered_by": "H*, 14 in the cell, or 14.4 a nm²", "face": "CsCl-type RuSi(110)", "about": "Part of a network of reactions for the thermal atomic layer deposition of RuSi on itself. The slab was cut from the crystal at rev-vdW-DF2's lattice (a = 2.931 Å), and is 6.3 Å thick, with its lowest 50% of atoms held and Ru and Si outermost. In rev-vdW-DF2 it had the lowest surface energy of 8 endings of 5 low-index faces that aren't polar, each in its smallest cell, at chemical potentials midway between those of the film's equilibria with its two neighbouring solids. In rev-vdW-DF2's tests of this slab with Cl, CO and an adatom, a finer k-mesh than the energies' moved an energy of adsorption by up to 0.03 eV (1.5%), a wider cell (where the site was the same) by 0.02 eV (1.1%), and more held layers by 0.04 eV (2.2%), where the percentages are of those energies' mean size. The film is taken to be this form of the crystal, though it may grow in another, or be amorphous.", "method": "Plane-wave PAW DFT in our DFT code. rev-vdW-DF2 made the structures and vibrations, from starts that learned potentials proposed, and r²SCAN+rVV10, optB88-vdW and RPBE are single points on those structures. optB88-vdW is close kin to rev-vdW-DF2, so their agreement shows little. RPBE has no dispersion, so it binds large fragments too weakly, to the slab and to each other. A star marks what is adsorbed. Energies are electronic, with no zero-point energy unless they say so. PET-MAD ran with D3 dispersion. The slab is Ru32Si32, with its lowest 32 atoms held, in a cell of 0.97 nm² by 22.5 Å, with a dipole correction. Its k-mesh is 2×2 shifted for structures and 3×3 for energies, which are extrapolated from a Gaussian smearing of 0.2 eV. Each energy had a search for lower electronic states. rev-vdW-DF2's also tested for a magnet, and the other methods have spin only where it found one. In a bond or a structure the slab's atoms are marked (s) and the layer's (l), and z is from the slab's highest atom under the layer alone. Atoms count as bonded within 1.22 times the sum of their covalent radii plus 0.1 Å, and hollows of different stacking aren't told apart. Wavenumbers are with the slab held still, so by the reduced mass the stretch of a bond to one of its atoms is too low, by up to about half where that atom is much the lighter. The layer is held still too, so the stretch of a heavy atom's bond to one of its light atoms can be several times too low. The layer's copies are spectators, and whatever the equation names is added to them. Every structure has that same count, which stay whole on the slab but are arranged anew, and its energy is taken against the layer alone, as its own search arranged it, which needn't be the lowest way. What is added can squeeze the spectators into the rest of a small cell, which can cost more than on a wide face at this coverage. Only a metal atom that is added, bare or in a complex, may bond to spectators, and not if one of its ligands is their like. Any other bond to one counts as another species, and so as another step. Whether such a layer would form, or last at a process's temperature, isn't tested here.", "the_layer_alone_in_rev-vdW-DF2": {"copies_by_their_bonds": {"H to 1 Ru": 14}}, "known_errors": ["Against 9 binding energies of H, O and small molecules on Ru, Rh and Ir, derived from measurements, the mean absolute error was 0.33 eV (29% of the mean size) in rev-vdW-DF2, 0.49 (43%) in r²SCAN+rVV10, 0.33 (29%) in optB88-vdW and 0.29 (25%) in RPBE. In rev-vdW-DF2, all of them were too strong. RPBE's error is mostly that of NH₃ and two alkanes, which it binds too weakly or not at all. In rev-vdW-DF2, 7 differences between them of over 0.2 eV (0.61 on average) were 25% off, and 100% had the right sign. So rev-vdW-DF2 missed our pass mark (0.2 eV and 25%, with differences under 50% off and 85% right in sign). Trends between faces are barely tested. No measured case had a halogen, a precursor or a large ligand, or was on Mo or a compound.", "That check is of clean faces. Among spectators only two values were checked, water's binding among O on Ru and CO's barrier to burning among O on Rh (with 0.44 of a layer, against the measured 0.5), and the mean absolute error was 0.18 eV (20% of the mean size) in rev-vdW-DF2, 0.33 (37%) in r²SCAN+rVV10, 0.18 (21%) in optB88-vdW and 0.27 (30%) in RPBE. These are too few for a pass.", "A lower arrangement may exist. A fragment that is no step's reactant has seldom had such a start.", "Of 161 random states and tops on covered faces, a search twice as long from another seed found one lower by over 0.1 eV for 29 (18%), by 1.12 eV at most, and only a higher one for 25. It found one for 1 of the 2 that had none.", "In 14 random cases with no spin in the narrower cells, VASP's r²SCAN+rVV10 gave the saddles' heights over their two ends within 0.008 eV of this program's on average (1.0% of their mean size), and 0.04 eV at worst."], "search": "The learned potential PET-MAD relaxed 56 starts, and then 32 changes to the lowest. The starts brought the free molecule down onto the layer or into a hole in it, or took its poses from the clean face, so a lower form may lie behind a barrier. Some were set aside, as it left the surface (1 start). Another learned potential relaxed the lowest again. DFT relaxed 5 of the proposed structures.", "reaction": "H2(g) → H2*", "its_energy_eV": {"covered": {"rev-vdW-DF2": -0.07, "r²SCAN+rVV10": -0.05, "optB88-vdW": -0.08, "RPBE": 0.01, "range": "0.09 eV, of values near zero (0.03 eV without RPBE)", "signs": "too near zero to tell"}, "clean": {"rev-vdW-DF2": -0.35, "r²SCAN+rVV10": -0.48, "optB88-vdW": -0.26, "RPBE": -0.13}}, "rise_from_the_clean_face_eV": {"rev-vdW-DF2": 0.28, "r²SCAN+rVV10": 0.43, "optB88-vdW": 0.18, "RPBE": 0.14, "range": "0.29 eV, 113% of their mean size (0.25 eV without RPBE)", "signs": "agree"}, "entrance": "PET-MAD pressed the molecule through the layer onto the slab and lifted it off in several ways, and DFT relaxed only the highest point of the lowest one or two, with the height of its centre held and springs that keep its bonds from stretching far, which can raise it. A point whose layer then moved by over 0.8 Å is passed over, so the easiest way in may be lower. It lay 3.1 Å from the slab, and at 0.22 eV against the free molecule in rev-vdW-DF2. It was still 1.5 Å above the layer there, so that energy probably comes from bending the molecule or rearranging the layer, which weren't told apart. It may be a real cost of getting ready to bind, or may be the search's.", "in_rev-vdW-DF2": {"bonded": "it lies clear of the slab", "bonded_on_the_clean_face": "H to 1 Ru (×2)", "bonds_to_the_slab_Å": "none, and the nearest contact is 3.55 Å", "own_bonds_Å": {"H1–H2": 0.75}, "bader_charge_e": -0.0, "bader_charges_e": {"H1": 0.0, "H2": -0.01}, "work_function_eV": {"the_layer_alone": 4.91, "with_it": 4.9}, "wavenumbers_cm-1": "34 107 114 134 194 4271", "to_the_nearest_spectators_Å": ["H1–H(l) 2.71", "H1–H(l) 2.85", "H1–H(l) 2.88"], "structure_Å": "H1 0.00 0.00 3.45; H2 0.37 -0.60 3.71; H(l) -0.58 1.84 1.54; H(l) -1.61 -1.05 1.34; H(l) 1.96 0.05 1.34"}, "notes": ["H2* is bound differently on the clean face (H to 1 Ru (×2)), so the two faces' values are of unlike states."], "run_times": ["a search for a fragment's layers with the learned potential PET-MAD (87 atoms): 1,477 s on 16 vCPUs (AMD EPYC).", "anneals by molecular dynamics, and relaxations with a learned potential, and not DFT (78 atoms): 50 s on one shared H100.", "relaxations with a learned potential, and not DFT, 2 runs (78 to 80 atoms): 1 s each on one shared H100.", "rev-vdW-DF2 relaxation of a slab in our DFT code, 9 runs (78 to 80 atoms): 37 to 84 s each on 16 vCPUs (AMD EPYC, Intel Xeon).", "rev-vdW-DF2 single point on a slab in our DFT code, with a search for lower electronic states, 4 runs (78 to 80 atoms): 13 to 218 s each on 16 vCPUs (AMD EPYC).", "a search for a fragment's poses with the learned potential PET-MAD (66 atoms): 206 s on 16 vCPUs (AMD EPYC).", "a search for a fragment's poses among spectators with the learned potential PET-MAD (80 atoms): 235 s on 16 vCPUs (AMD EPYC).", "r²SCAN+rVV10 single point on a slab in our DFT code, with a search for lower electronic states, 3 runs (78 to 80 atoms): 89 to 149 s each on 16 vCPUs (AMD EPYC, Intel Xeon).", "optB88-vdW single point on a slab in our DFT code, with a search for lower electronic states, 3 runs (78 to 80 atoms): 24 to 36 s each on 16 vCPUs (AMD EPYC).", "RPBE single point on a slab in our DFT code, with a search for lower electronic states, 3 runs (78 to 80 atoms): 22 to 28 s each on 16 vCPUs (AMD EPYC).", "rev-vdW-DF2 force constants of an adsorbate by finite differences in our DFT code (80 atoms): 90 s on 16 vCPUs (AMD EPYC).", "rev-vdW-DF2 relaxation with a molecule's height held in our DFT code, with the learned potential PET-MAD choosing the steps (80 atoms): 46 s on 16 vCPUs (AMD EPYC)."]}